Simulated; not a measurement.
{"formula": "NaPbGaF6", "space_group": "P312", "property": "relaxed structure and formation energy", "method": {"name": "r²SCAN", "program": "dft", "known_error": "On oxides and halides in our tests, it missed measured formation enthalpies by 0.07 eV per atom and volumes by 1% on average. Its competing phases and elements may have used any of our builds. Put on one zero, their energies agreed within 0.13 meV per atom in nine of ten, but about one magnetic run in fifty ended in another state."}, "notes": ["A learned potential took the relaxation's first steps, and DFT finished it. No distortion of lower symmetry was looked for, except any that an order of spins or orbitals brings, so the crystal may be unstable against one.", "The values with spin–orbit coupling rest on a further run, with no atom moved. All the others leave it out. In our tests on four compounds of Pb, formation energies lay 0.12 eV per atom below measured enthalpies on average without the coupling, and 0.03 below with it.", "The hull is built from a list of measured and predicted phases of these elements, in the same method. Most of those were relaxed by a learned potential and then loosely by DFT, which in a few left the potential's cell as it was.", "Without spin–orbit coupling, which lowers free atoms of Tl, Pb, Bi and Po, the cohesive energy is too high.", "The formation energy is relative to bcc Na, fcc Pb, α-Ga and F₂ molecules.", "Our list of phases has no other structure of this formula, so none was compared.", "Without spin–orbit coupling, the gap in r²SCAN of a halide of Tl or Pb is typically about 10% too narrow.", "With spin–orbit coupling a gap in r²SCAN is usually too narrow, so it needn't be nearer the real one than the gap without."], "values": {"formation_energy_eV_per_atom": -2.838, "energy_above_hull_meV_per_atom": 16, "cohesive_energy_eV_per_atom": 4.17, "band_gap_eV": 5.32, "gap_is_direct": false, "least_direct_gap_eV": 5.53, "density_g_per_cm3": 5.16, "volume_Å3_per_atom": 14.8, "magnetic_order": "none", "formation_energy_with_spin_orbit_eV_per_atom": -2.794, "band_gap_with_spin_orbit_eV": 4.83, "least_direct_gap_with_spin_orbit_eV": 4.85, "dimensions_of_bonding": 3, "is_polar": false, "nearest_neighbours_Å": {"Ga–F": 1.9, "Na–F": 2.24, "Pb–F": 2.48}, "neighbours": {"Na": "6 F at 2.24 Å [NaF₆ octahedron, angles 72 to 99°]", "Pb": "6 F at 2.48 Å [PbF₆ octahedron, angles 84 to 99°]", "Ga": "6 F at 1.90 Å [GaF₆ octahedron]", "F": "1 Ga at 1.90 Å, 1 Na at 2.24 Å and 1 Pb at 2.48 Å"}, "shortest_distances_of_other_pairs_Å": {"Na–Ga": 3.18}, "lowest_mixture_of_other_formulas": [{"formula": "Pb5Ga3F19", "space_group": "I4cm", "share_of_atoms": 0.6, "formation_energy_eV_per_atom": -2.746, "structure_is_from": "the Materials Project"}, {"formula": "Na3GaF6", "space_group": "P2_1/c", "share_of_atoms": 0.333, "formation_energy_eV_per_atom": -3.024, "structure_is_by_analogy": true}, {"formula": "NaGaF4", "space_group": "Pbcn", "share_of_atoms": 0.067, "formation_energy_eV_per_atom": -2.979, "structure_is_by_analogy": true}], "energy_above_that_mixture_meV_per_atom": 16}, "structure": {"cell": {"a": 5.51, "c": 5.064}, "sites": [["Na", "1a", 0, 0, 0], ["Pb", "1d", "1/3", "2/3", 0.5], ["Ga", "1e", "2/3", "1/3", 0], ["F", "6l", 0.3801, 0.0521, 0.7871]], "relaxed_in": "r²SCAN", "before_relaxation": {"source": "a calculated one from the Alexandria database", "space_group": "P312", "cell": {"a": 5.603, "c": 5.121}, "sites": [["Na", "1a", 0, 0, 0], ["Pb", "1d", "1/3", "2/3", 0.5], ["Ga", "1e", "2/3", "1/3", 0], ["F", "6l", 0.3805, 0.0504, 0.7863]]}}, "notes_on_the_results": {"notes": ["Through its 6 F, Na shares edges with 3 Ga, and corners with 6 Pb. Through its 6 F, Pb shares corners with 6 Na and 6 Ga. Through its 6 F, Ga shares edges with 3 Na, and corners with 6 Pb.", "No moments survive from a start with parallel spins.", "The band gap is indirect, from a point near k = (0.33, 0.33, 0.21) to A. The least direct gap lies at A. Here k is in the reciprocal axes of the conventional cell."]}, "run_times": {"relaxation_and_ground_state": ["The learned potential PET-MAD, first guess at the structure, which DFT may not use (9 atoms): 12 s on 4 vCPUs (AMD EPYC).", "r²SCAN single point, 3 runs (9 atoms): from 6 s (4×4×4 k-mesh) to 13 s (324 k-points) on 4 vCPUs (Intel Xeon), summing to 28 s.", "r²SCAN relaxation (9 atoms, 80 k-points, 7 steps): 12 s on 4 vCPUs (Intel Xeon).", "r²SCAN single point with band energies, 3 runs (9 atoms, 80 k-points): from 8 s (bands at 15 k-points) to 9 s (bands at 21 k-points) on 4 vCPUs (Intel Xeon), summing to 26 s.", "r²SCAN+SOC single point with band energies (9 atoms, 4×4×4 k-mesh, bands at 10 k-points): 14 s on 4 vCPUs (Intel Xeon).", "r²SCAN+SOC single point with band energies (9 atoms, 4×4×4 k-mesh, with a search for the band edges over many further k-points): 11 s on 16 vCPUs (Intel Xeon).", "Together these used 9.1 vCPU-minutes."]}}